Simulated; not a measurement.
{"formula": "ZrTaMnRu", "space_group": "P4mm", "property": "optical response and colour of a metal", "method": {"name": "r²SCAN", "program": "dft", "known_error": "In our tests on 21 metals, its reflectance near 633 nm missed the measured one by 4 percentage points in the median, but by 19 to 28 in copper, TiN and AuAl₂, and in an earlier test by 38 in VN."}, "notes": ["The spectrum is that of independent particles, without local fields or spin–orbit coupling. The free electrons' damping isn't calculated, but taken as 0.1 eV. The transitions between bands are smeared by 0.1 eV, and their lifetimes, which would smooth peaks and dips, are left out.", "A reflectance is a flat surface's at normal incidence, and the colour is that of its mirror reflection in daylight. They and ε are means over polarisations. The film is free-standing and has that mean ε, and the sunlight is AM1.5G. The sphere is far smaller than the wavelength, and a value for a range is a mean over photon energy.", "The lowest plasmon is taken as the first energy at which ε₁ rises through zero with an ε₂ under 2, or under 5 if that zero is sharp. The strongest peak of energy loss can lie far higher. Over 8 eV ε₁ often grazes zero, so the plasmon can be many eV wide, and another zero could have counted. Its energy hasn't been tested against measurement."], "structure": {"cell": {"a": 3.146, "c": 6.364}, "sites": [["Zr", "1a", 0, 0, 0], ["Ta", "1a", 0, 0, 0.4831], ["Mn", "1b", 0.5, 0.5, 0.257], ["Ru", "1b", 0.5, 0.5, 0.7309]], "relaxed_in": "r²SCAN", "starting_structure": "a calculated one from the Alexandria database"}, "values": {"unscreened_plasma_energy_of_free_electrons_eV": 3.83, "least_unscreened_plasma_energy_over_polarisations_eV": 3.46, "polarisation_of_plasmon_and_onset": "across c", "lowest_plasmon_eV": 13.27, "interband_onset_eV": null, "reflectance_percent": {"450 nm": 58, "550 nm": 56, "633 nm": 54, "650 nm": 54}, "permittivity_at_633_nm": {"ε1": 16, "ε2": 28}, "interband_ε2": {"0.5 eV": 54, "0.75 eV": 23, "1 eV": 20, "1.25 eV": 20, "1.5 eV": 21, "2 eV": 27, "3 eV": 26, "5 eV": 16}, "colour_CIELAB": {"L*": 79, "a*": -1, "b*": -2, "C*": 2}, "sunlight_absorbed_by_an_opaque_piece_percent": 45, "daylight_through_a_10_nm_film_percent": 14, "width_of_hyperbolic_range_eV": 0.0, "absorption_of_a_small_sphere_in_water_um2_per_um3": {"400 to 700 nm": 7.6, "700 to 1350 nm": 3.7}, "mean_interband_ε2_from_800_to_2500_nm": 24}, "ground_state": {"method": "r²SCAN", "program": "dft", "energy_above_hull_meV_per_atom": 96, "magnetic_order": "none"}, "notes_on_the_results": {"notes": ["The free electrons' plasma energy is 3.83 eV (4.0 across c and 3.5 along c). The plasmon is given for light polarised across c, where the crystal conducts best. That polarisation's ε₁ first rises through zero at 0.84 eV, but with an ε₂ of 24 that is too damped to count as a plasmon. The lowest zero that is sharp, or has little loss, is the plasmon at 13.27 eV.", "Up to 8 eV, the mean ε₂ of the transitions between bands has a local peak of 32 at 2.5 eV. For light polarised across c, the ε₂ of the transitions between bands is already over 1 at 0.3 eV, the lowest energy that is looked at, so no onset is given. A clear window, in which it stays under 1 just above the plasmon, is looked for only where the plasmon lies under 5 eV.", "The absorption of a small sphere of it in water has no strong, clear peak between 0.5 and 5 eV, but rises to 34 μm² per μm³ by 5 eV. The sphere's plasmon needs ε₁ near −3.5 and a small ε₂.", "From 2.87 eV to 3.44 eV, ε₁ is negative for one polarisation and positive for another, and that is the widest of several such stretches. But to count as hyperbolic it has to be larger in size than ε₂ in both, and no such range is 0.05 eV wide. Within that stretch it comes nearest at 3.24 eV, where ε is 2.5 + 24i across c and −3.6 + 22i along c."]}, "run_times": {"this_property": ["r²SCAN single point with independent-particle optics (4 atoms, 968 k-points, 484-point k-mesh for the optics, 69 bands, k·p interpolation between the k-points): 40 s on 4 vCPUs (AMD EPYC)."]}}